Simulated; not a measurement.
{"material": "amorphous Si₅₃Ba₃₁B₁₆ oxynitride with 38% N", "nominal_atomic_percent": {"B": 6.8, "Ba": 13.18, "N": 21.85, "O": 35.65, "Si": 22.53}, "how_its_cells_were_made": "The learned potential PET-MAD-S 1.6 cooled 6 melts of about 99 atoms (starting temperature 4100 to 4400 K) at 110 to 120 K/ps, with its pressure corrected to DFT's, to 45% of their starting temperature, and then to 300 K in a few ps. VASP, in r²SCAN+rVV10 without spin, then relaxed each glass's atoms and volume at 0 K. Springs kept the hot anions from pairing. So fast a quench leaves more disorder than a real glass has, and the composition may really crystallise or unmix.", "caution": "Some of these results are doubtful; see the notes after them.", "cell": "Number 2 of 6. One cell's values scatter about the glass's.", "atoms_in_the_cell": {"B": 6, "Ba": 13, "N": 22, "O": 35, "Si": 23}, "structure": {"method": "A learned potential's quench, last relaxed in r²SCAN+rVV10 by our DFT code.", "cubic_cell_side_angstrom": 11.434, "positions_angstrom": {"B": [[7.44, 7.68, 2.68], [5.37, 0.36, 8.56], [1.28, 2.47, 6.82], [0.07, 9.51, 5.89], [1.86, 4.96, 3.95], [10.83, 0.98, 6.38]], "Ba": [[3.09, 9.17, 10.16], [8.19, 2.77, 0.21], [5.16, 9.37, 3.73], [2.04, 1.3, 4.3], [8.38, 9.79, 10.59], [5.0, 4.2, 5.66], [9.0, 4.75, 7.86], [0.42, 0.87, 9.77], [3.26, 9.31, 6.84], [9.49, 10.92, 3.06], [10.05, 6.78, 4.27], [8.0, 10.3, 7.02], [2.31, 6.67, 1.22]], "N": [[7.04, 1.61, 5.26], [6.73, 3.3, 9.58], [0.51, 1.38, 7.02], [6.48, 6.18, 10.1], [8.36, 2.09, 7.7], [2.12, 3.38, 6.42], [4.51, 7.49, 8.48], [9.32, 3.4, 5.33], [0.93, 10.07, 5.02], [4.22, 4.68, 9.16], [10.8, 5.38, 9.99], [5.51, 1.46, 7.55], [0.49, 8.36, 2.81], [2.68, 4.49, 3.02], [10.67, 8.91, 6.73], [9.73, 0.66, 5.73], [7.45, 6.47, 3.41], [0.77, 0.63, 1.96], [6.94, 7.71, 1.21], [2.08, 6.45, 9.55], [6.5, 3.68, 3.25], [1.11, 5.48, 4.91]], "O": [[4.37, 1.63, 5.02], [5.78, 10.16, 1.29], [5.8, 8.77, 10.48], [10.99, 2.66, 3.06], [8.88, 6.93, 11.09], [1.64, 3.8, 9.6], [3.28, 4.39, 0.32], [5.48, 10.74, 5.83], [9.14, 4.51, 2.82], [10.52, 1.96, 0.33], [4.4, 10.91, 8.72], [6.63, 0.46, 9.29], [2.9, 8.3, 4.38], [3.46, 2.2, 10.45], [6.41, 5.1, 7.59], [2.53, 10.29, 2.82], [3.02, 0.01, 0.41], [6.23, 0.8, 2.84], [2.96, 5.88, 6.97], [4.18, 8.22, 1.09], [7.24, 8.33, 8.39], [5.48, 1.13, 0.35], [11.36, 7.4, 0.36], [10.5, 8.11, 9.41], [1.19, 3.22, 1.14], [7.79, 8.88, 3.27], [7.92, 0.24, 0.88], [8.54, 1.98, 3.08], [0.48, 5.2, 7.61], [10.09, 10.6, 8.82], [3.54, 2.19, 1.73], [1.13, 9.75, 8.59], [7.39, 5.09, 1.03], [10.04, 9.57, 1.05], [1.21, 9.69, 0.58]], "Si": [[5.53, 0.95, 5.91], [2.68, 3.58, 1.62], [6.95, 2.11, 3.61], [3.9, 1.39, 0.34], [9.55, 3.18, 3.69], [3.18, 3.82, 10.17], [10.42, 6.89, 10.52], [11.02, 9.32, 8.4], [7.38, 6.43, 0.1], [1.66, 9.13, 3.77], [1.64, 5.02, 6.47], [8.59, 2.02, 6.04], [0.07, 2.09, 1.57], [1.84, 10.93, 1.47], [11.38, 8.78, 1.26], [5.65, 8.63, 0.66], [6.9, 2.0, 8.51], [7.47, 4.94, 2.73], [5.98, 4.73, 9.12], [3.46, 6.18, 8.58], [6.03, 7.64, 9.19], [0.87, 5.3, 9.27], [6.41, 0.22, 1.32]]}}, "density": {"method": "The volume that VASP's r²SCAN+rVV10 gave after the learned potential's quench.", "known_error": "It was 4% from the measured density (root mean square) in 45 oxide glasses and dense films.", "g_per_cm3": 3.74}, "thermal_conductivity": {"method": "Calculated by the harmonic theory of Allen and Feldman, in r²SCAN+rVV10 without spin, by our plane-wave PAW DFT code. That relaxed the cell's atoms again at its volume, to 0.003 eV/Å, and found its force constants by perturbation theory, at 500 eV and Γ. They were interpolated to 4×4×4 wavevectors, with the long-ranged forces of the Born charges. A mode's diffusivity sums its couplings to the others by the heat flux, and we gave that sum's delta function a Gaussian's standard deviation of 1.4 meV, which is four spacings of the lower half of the modes. The modes have Bose–Einstein statistics, and the structure is frozen at every temperature. Anharmonicity, the long free paths of sound waves, any electrons' heat and a film's interfaces are left out.", "known_error": "It usually reads low, and it failed its check on films. For about 55 bulk oxide glasses at room temperature, it gave a median 0.8 of the measured value, and 0.65 to 1.1 for eight in ten. About a quarter of those were measured as diffusivities, which we multiplied by our own heat capacities. For 19 oxide and nitride films the median was 0.8 too, but that range was 0.5 to 1.6, and it predicted the changes between one laboratory's films no better than assuming none. In–Zn and In–Ga–Zn oxides read 0.45 to 0.75, and no oxide of Hf or Zr could be checked. Other temperatures are nearly unchecked, and the cold values can be much lower still, as Si₃N₄'s was at 100 K.", "at_300_k_w_per_m_k": 0.521, "along_x_y_and_z_at_300_k_w_per_m_k": [0.525, 0.497, 0.54], "by_temperature_w_per_m_k": {"100 K": 0.276, "150 K": 0.369, "200 K": 0.435, "250 K": 0.484, "300 K": 0.521, "400 K": 0.571, "500 K": 0.603, "600 K": 0.624}}, "dielectric_response": {"method": "Perturbation theory in r²SCAN+rVV10 by our DFT code, on a shifted 2×2×2 mesh, with the ions' part from the harmonic modes at Γ. One soft mode can dominate that part in a cell.", "known_error": "These weren't themselves checked against measurements. In 356 oxide cells both constants were a median 2% above those of a method in VASP, whose static constant erred by about 25% against measured oxides. That one was 1.6 to 1.8 times too high for five of nine films with much La or Zr, and only 0.4 to 0.6 of the four highest measured constants, those of Nb₂O₅, SrTa₂O₆, LaLuO₃ and a bismuth borate.", "electronic_dielectric_constant": 3.12, "static_dielectric_constant": 9.17, "mean_born_charges_e": {"B": 1.65, "Ba": 2.67, "N": -2.18, "O": -1.95, "Si": 3.12}}, "notes_on_the_results": {"caution": ["In this cell, as last relaxed in r²SCAN+rVV10 by our DFT code, boron has only two neighbours within 2 Å at 4 of 6 sites. The learned potential's fast quench often leaves such atoms, which a real glass needn't have. In r²SCAN+rVV10, cells with them typically have a harmonic mode at 1,800 to 2,100 cm⁻¹, which cells without them lack."]}, "run_times": ["r²SCAN+rVV10 relaxation, perturbation theory with a field and Allen–Feldman sums in our DFT code (99 atoms): 437 s on 16 vCPUs (AMD EPYC)."]}